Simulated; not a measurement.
{"formula": "V(SeO3)2", "space_group": "P2_1/c", "property": "effective masses", "method": {"name": "r²SCAN+U without spin–orbit coupling or phonons, as the bare bands' conductivity masses, averaged over each edge's carriers at 300 K", "program": "The DFT code and BoltzTraP2 26.3.1"}, "notes": ["A carrier's mass is the harmonic mean over directions.", "The distance to the next band is the least at one k-point, among the states within 0.1 eV of the edge.", "A density-of-states mass is that of one band with both spins which would hold as many carriers.", "The moments are held in their order, which a real crystal may have lost at 300 K. Another order, even of nearly the same energy, can halve or double a heavy mass.", "These masses can depend strongly on the U, and with the same U two codes differed by a quarter in one of our tests. Real carriers in such a crystal may hop as small polarons, which are left out.", "Coordinates of k are in the reciprocal axes of the conventional cell.", "The remaining notes are on the crystal's structure and ground state.", "r²SCAN+U can choose the wrong magnetic order, or give one to a crystal that really has none.", "A U can give moments to a compound with one d electron that really has none, as it does the metal SrVO₃, and VO₂, whose ions really pair."], "caution": "Some of these results are doubtful; see the notes after them.", "structure": {"cell": {"a": 5.179, "b": 6.961, "c": 9.036, "beta": 123.98}, "sites": [["V", "2a", 0, 0, 0], ["Se", "4e", 0.3104, 0.1726, 0.7983], ["O", "4e", 0.1982, 0.0943, 0.2426], ["O", "4e", 0.28, 0.1611, 0.9781], ["O", "4e", 0.2939, 0.7049, 0.5868]], "relaxed_in": "r²SCAN+U (U = 1 eV on V)", "starting_structure": "a guess, made by putting other elements into another crystal's structure, and relaxing or resizing it with learned potentials"}, "values": {"electron_mass_mₑ": 2.2, "electron_masses_by_direction_mₑ": {"at 2° from a": 1.5, "at 2° from the normal to the ab plane": 2.7, "along b": 3.3}, "electron_density_of_states_mass_mₑ": 1.3, "effective_density_of_conduction_states_at_300_K_per_cm3": 3.8e+19, "conduction_bottom_at": "Γ", "distance_to_the_next_conduction_band_of_its_spin_eV": 0.1, "distance_to_the_conduction_bottom_of_the_other_spin_eV": 0.76, "hole_mass_mₑ": 3.1, "hole_masses_by_direction_mₑ": {"at 19° from c": 1.7, "at 19° from the normal to the bc plane": 5.0, "along b": 5.5}, "hole_density_of_states_mass_mₑ": 3.9, "effective_density_of_valence_states_at_300_K_per_cm3": 1.9e+20, "valence_top_at": "near k = (0, 0.22, 0)", "distance_to_the_next_valence_band_of_its_spin_eV": 0.0, "distance_to_the_valence_top_of_the_other_spin_eV": 1.22}, "ground_state": {"method": "r²SCAN+U", "program": "dft", "energy_above_hull_meV_per_atom": 0, "magnetic_order": "ferromagnetic"}, "notes_on_the_results": {"notes": ["The gap of these bands, 0.92 eV, is well under HSE06's, 2.33, but HSE06 can overstate the gaps of such compounds, so either may be the nearer.", "The remaining notes are on the crystal's structure and ground state.", "The gap depends on the magnetic order: on the k-points of the final runs in r²SCAN+U, an order with opposed spins at +1.0 meV per V has a gap about 0.4 eV wider than the given order's."], "on_the_method": {"known_error": "We have no test on magnets or on bands as narrow as its holes', whose masses depend strongly on the functional and the U, and whose real carriers often hop as small polarons."}}, "run_times": {"this_property": ["r²SCAN+U single point with band energies, 7 runs (18 atoms, 144 k-points, spin-polarised): from 14 s (bands at 1 k-point) to 1.9 min (bands at 286 k-points) on 16 vCPUs, summing to 5.3 min.", "BoltzTraP2, band interpolation and Boltzmann transport (18 atoms, 6 bands, 557 irreducible k-points): 41 s on 4 vCPUs (AMD EPYC).", "Together these used 88 vCPU-minutes."]}}